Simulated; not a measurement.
{"material": "amorphous SiO₂/largely crystalline HfO₂ with an oxide layer of 50% Al and 50% Ho, at 10.9×10¹⁴ cations/cm²", "family": "thinner and thicker dipole layers between amorphous silica and largely crystalline hafnia", "design": {"dopant": "Al", "codopant": "Ho", "share": 50, "cations": 12}, "added_cations_1e14_per_cm2": {"Al": 5.44, "Ho": 5.44}, "method": "Learned potentials made this structure. NEP89 quenched the two films, and PET-MAD relaxed them, and then, with every mass set to 25 u, melted the middle of the stack at 5000 K, held it at 3200 K for 4.5 ps, cooled it to 1400 K in 9 ps and then to 100 K, and relaxed it. r²SCAN in our DFT code at 500 eV (PAW, Γ point, dipole correction) then relaxed it for up to 12 steps, towards 0.12 eV/Å. Atoms tagged 0 stayed where the potentials put them, and those tagged 2 moved as one body. The undoped stacks' and crystalline oxides' values were calculated beforehand in our DFT code, with the same PAW files. A threshold shift is the vacuum step of a blank, which is the same stack with a layer of HfO₂, less this stack's. The learned potential is poor for open 4f shells, so it melted Y in place of Ho, and only the DFT relaxation tells the two apart. There Ho is trivalent, with its 4f electrons held in the core, so their levels are left out of the gap. The blank's layer has as many cations as this one. What HSE06 adds to the blank is taken from a blank with eight. No cell was tested for whether bonds still join the silica to the hafnia.", "check_against_measurements": "At this dose the method failed its check. With La, Al and Y, mean shifts from the blank were 0.37 V off, where predicting no shift gives 0.29, though the three came out in the measured order. From the stack with no layer, which wasn't the check's zero, they were 0.20 V off. The measured values were interpolated or scaled from other doses, and the other elements and quantities are unchecked at this one. Measured with Al alone, in other stacks: +40 mV for each 10¹⁴/cm² (Suarez-Segovia et al., IEEE Electron Device Letters), and +0.12 V for 0.56 nm of its oxide (Zheng et al., IEEE Transactions on Electron Devices, 2022). No measured shift was compared for Ho.", "limits": "There is no silicon channel, gate metal or fixed charge, and the layer was put at the interface by hand. The potentials have no explicit long-range electrostatics. PET-MAD's energies favour large dipoles more than r²SCAN's do, so it probably exaggerates differences between layers. The slab's free faces can set its gap. The melt's height is fixed by an assumed volume for each oxide, which the added thickness mostly repeats.", "note": "This is one small glass. Its step scatters from glass to glass by 0.6 to 1.2 V, depending on the layer, so only the mean of many is a prediction. A state's shares are as our DFT code divides it among the atoms, and another division would give other shares.", "caution": "Some of these results are doubtful; see the notes after them.", "zero_of_the_shifts": "The blank only adds HfO₂ to HfO₂, which should shift nothing, yet its vacuum step lies 0.41 ± 0.05 V from that of the stack with no layer, for an unknown cause. So the zero of these shifts is unsure by about that much, and those from the blank were mostly more negative than the measured ones. This layer's mean shift is negative from the blank and positive from the stack with no layer, so the calculation doesn't show which way it moves a threshold.", "threshold_shift_of_all_cells_V": {"mean": -0.282, "standard_error": 0.087, "cells": 128, "mean_from_the_stack_with_no_layer": 0.128}, "r2SCAN": {"vacuum_step_hafnia_less_silica_eV": -1.269, "slab_gap_eV": 4.07, "highest_filled_state_shares": {"Si": 0.0, "O": 0.94, "Hf": 0.01, "Ho": 0.02, "Al": 0.03}, "lowest_empty_state_shares": {"Si": 0.0, "O": 0.39, "Hf": 0.6, "Ho": 0.0, "Al": 0.0}, "threshold_shift_V": -1.313, "largest_force_left_eV_per_angstrom": 0.117, "dopants": {"Al": {"effective_coordination_number": 3.94, "oxygen_bond_angstrom": 1.773, "share_of_its_oxygens_on_Si": 0.59, "share_of_its_oxygens_on_Hf": 0.14}, "Ho": {"effective_coordination_number": 4.75, "oxygen_bond_angstrom": 2.212, "share_of_its_oxygens_on_Si": 0.64, "share_of_its_oxygens_on_Hf": 0.2}}, "Si_O_Si_bridges": 36, "oxygens_on_one_Si": 24, "O_O_bonds": 0}, "structure_from_the_learned_potentials": {"cell_angstrom": [10.5, 10.5, 30.0], "elements": "Si O O O O O Si O O O O O Si Si O Si O O O Si O O O Si O Si Si Si O O Si Si O Si Si Si O O O Si Si O Si O O Si O O O O O Si O Si O O O O Si O Si O Si O O O O O O O O O O O O O O O Hf Hf O O O O O Hf Hf Hf Hf O O O O O O O Hf O Hf Hf O Hf O Hf Hf O O O O O Hf O O O O O O Hf O O O Hf O O Hf Hf O Hf O O Hf O Hf Hf O Hf O O O O O O Hf Hf O O O O O O O O O Ho Al Ho Ho O O O Al Ho Al Al Ho Ho O O Al O Al O O O", "tags": "110111110011111110000100100001110110001000001000001010101010001011100111111222121221212111212211212222212221112112122112121111122212212211122211111111111111111111111111111111", "positions_angstrom": [[0.883, 8.729, 16.06], [1.834, 6.581, 12.304], [5.498, 1.942, 7.752], [3.971, 9.75, 10.182], [9.283, 3.594, 13.916], [3.691, 7.198, 10.159], [2.428, 6.568, 9.383], [2.02, 2.064, 14.698], [8.62, 5.064, 6.653], [3.021, 6.167, 7.959], [2.837, 0.69, 12.051], [8.044, 4.191, 11.585], [4.748, 8.371, 10.352], [7.818, 3.774, 13.202], [3.501, 6.516, 14.716], [7.08, 8.187, 12.124], [3.788, 3.945, 15.775], [2.45, 4.68, 5.75], [6.457, 4.384, 7.982], [3.416, 8.642, 6.214], [3.221, 0.674, 7.392], [8.19, 5.739, 9.253], [1.993, 8.897, 7.01], [6.089, 3.212, 6.93], [10.036, 4.887, 17.228], [8.752, 9.887, 7.275], [2.376, 6.126, 6.444], [6.188, 8.374, 7.765], [5.011, 3.895, 5.927], [3.77, 1.775, 9.862], [1.082, 5.424, 11.484], [4.033, 0.646, 11.004], [9.232, 0.253, 5.975], [8.496, 5.593, 10.832], [10.307, 3.301, 17.456], [0.744, 7.982, 7.536], [3.233, 3.182, 7.745], [9.786, 8.64, 7.447], [1.159, 7.57, 9.075], [7.53, 5.58, 7.769], [8.826, 3.444, 6.554], [0.48, 1.343, 7.593], [0.002, 1.269, 6.033], [3.533, 9.895, 5.183], [1.942, 5.219, 10.13], [3.462, 3.5, 6.146], [7.404, 2.807, 6.082], [4.726, 8.61, 7.147], [8.807, 0.345, 8.594], [3.287, 2.171, 5.239], [2.605, 5.745, 17.223], [3.953, 1.818, 8.294], [10.324, 7.591, 16.421], [2.821, 0.724, 5.786], [1.005, 4.057, 12.418], [9.991, 2.781, 5.626], [4.49, 2.544, 13.772], [9.069, 2.975, 8.096], [2.98, 5.369, 15.731], [6.768, 6.92, 7.347], [9.789, 1.638, 8.653], [0.836, 6.633, 6.606], [3.559, 2.463, 15.049], [7.237, 9.408, 7.101], [5.517, 0.856, 11.62], [10.074, 1.716, 10.27], [10.077, 5.766, 11.021], [3.229, 7.18, 5.533], [1.272, 0.677, 5.272], [7.739, 6.794, 11.624], [6.96, 8.06, 13.74], [6.044, 8.382, 9.369], [6.671, 2.151, 17.257], [9.372, 5.489, 21.081], [3.726, 7.406, 19.174], [10.061, 5.488, 24.767], [2.004, 5.494, 24.807], [7.572, 3.746, 22.999], [2.304, 2.174, 19.678], [0.856, 0.238, 24.387], [0.198, 10.193, 15.739], [10.098, 3.737, 22.81], [2.005, 8.987, 24.807], [7.855, 6.646, 16.726], [4.805, 5.5, 24.748], [10.252, 0.309, 20.615], [3.436, 8.992, 23.272], [10.112, 3.638, 20.728], [2.647, 5.614, 19.19], [3.685, 5.484, 21.031], [4.807, 1.999, 24.75], [3.552, 0.348, 19.166], [10.098, 7.24, 22.811], [4.846, 7.244, 22.79], [6.334, 0.045, 18.879], [6.189, 1.912, 20.717], [8.689, 5.495, 23.295], [9.103, 7.518, 18.992], [8.688, 1.995, 23.294], [0.856, 7.24, 24.389], [7.574, 7.247, 22.999], [6.097, 0.248, 24.382], [4.805, 8.997, 24.746], [2.402, 9.043, 19.367], [0.857, 3.739, 24.389], [2.318, 0.24, 22.989], [4.846, 3.743, 22.794], [5.258, 10.454, 14.324], [6.369, 7.554, 18.928], [8.842, 2.01, 21.117], [6.098, 3.746, 24.382], [10.246, 6.268, 13.882], [3.897, 3.656, 19.002], [7.245, 5.497, 24.811], [1.399, 4.18, 20.002], [2.32, 3.743, 22.992], [10.061, 8.996, 24.766], [7.51, 1.892, 19.15], [6.2, 5.594, 20.988], [2.007, 1.989, 24.806], [7.9, 0.23, 15.542], [6.098, 7.247, 24.379], [3.69, 2.038, 21.161], [6.227, 9.039, 20.994], [5.148, 7.243, 20.665], [7.625, 9.02, 19.541], [1.123, 0.514, 19.025], [3.437, 1.992, 23.275], [7.248, 1.999, 24.817], [7.57, 0.249, 23.0], [5.257, 3.888, 20.721], [7.245, 8.998, 24.812], [3.436, 5.494, 23.274], [4.99, 0.239, 20.631], [2.317, 7.242, 22.987], [8.688, 8.998, 23.293], [8.921, 8.976, 21.156], [0.893, 1.968, 21.066], [6.526, 3.776, 19.102], [4.845, 0.245, 22.793], [10.065, 1.989, 24.763], [10.096, 0.236, 22.808], [10.2, 7.343, 20.686], [5.288, 3.609, 17.478], [7.062, 4.918, 13.998], [5.429, 5.473, 17.081], [7.187, 2.248, 13.106], [9.399, 2.977, 18.816], [3.99, 1.583, 16.377], [3.652, 9.063, 21.105], [10.037, 2.191, 16.274], [9.828, 0.942, 13.335], [1.588, 5.054, 14.905], [6.044, 0.14, 16.429], [0.185, 4.566, 13.968], [8.244, 6.591, 14.624], [1.668, 0.94, 16.79], [1.931, 9.132, 17.272], [1.218, 6.968, 19.461], [0.913, 9.102, 20.743], [9.43, 0.844, 15.135], [4.789, 8.324, 14.311], [6.198, 7.008, 17.268], [1.561, 6.778, 14.0], [8.405, 0.958, 11.632], [1.178, 1.814, 12.594], [5.424, 8.206, 11.836], [1.392, 2.888, 17.797], [9.432, 6.552, 17.509], [8.824, 0.192, 19.167], [5.62, 1.337, 13.3], [7.863, 9.458, 11.609], [5.587, 8.359, 16.296], [1.694, 8.358, 14.708]]}, "structure_after_r2SCAN": {"cell_angstrom": [10.5, 10.5, 30.0], "elements": "Si O O O O O Si O O O O O Si Si O Si O O O Si O O O Si O Si Si Si O O Si Si O Si Si Si O O O Si Si O Si O O Si O O O O O Si O Si O O O O Si O Si O Si O O O O O O O O O O O O O O O Hf Hf O O O O O Hf Hf Hf Hf O O O O O O O Hf O Hf Hf O Hf O Hf Hf O O O O O Hf O O O O O O Hf O O O Hf O O Hf Hf O Hf O O Hf O Hf Hf O Hf O O O O O O Hf Hf O O O O O O O O O Ho Al Ho Ho O O O Al Ho Al Al Ho Ho O O Al O Al O O O", "tags": "110111110011111110000100100001110110001000001000001010101010001011100111111222121221212111212211212222212221112112122112121111122212212211122211111111111111111111111111111111", "positions_angstrom": [[0.854, 9.299, 16.001], [1.695, 6.884, 12.308], [5.498, 1.942, 7.752], [3.924, 9.81, 10.229], [8.99, 4.207, 14.006], [3.747, 7.254, 10.143], [2.468, 6.623, 9.39], [1.964, 2.54, 14.584], [8.62, 5.064, 6.653], [3.021, 6.167, 7.959], [2.767, 0.829, 12.07], [8.012, 4.377, 11.522], [4.762, 8.463, 10.373], [7.613, 4.029, 13.1], [3.379, 7.016, 14.66], [7.095, 8.336, 12.188], [3.762, 4.411, 15.616], [2.45, 4.68, 5.75], [6.457, 4.384, 7.982], [3.416, 8.642, 6.214], [3.221, 0.674, 7.392], [8.196, 5.819, 9.219], [1.993, 8.897, 7.01], [6.089, 3.212, 6.93], [9.906, 5.459, 17.077], [8.752, 9.887, 7.275], [2.376, 6.126, 6.444], [6.188, 8.374, 7.765], [5.011, 3.895, 5.927], [3.703, 1.82, 9.849], [1.02, 5.676, 11.513], [3.959, 0.727, 11.021], [9.232, 0.253, 5.975], [8.47, 5.777, 10.798], [10.228, 3.888, 17.357], [0.744, 7.982, 7.536], [3.233, 3.182, 7.745], [9.786, 8.64, 7.447], [1.187, 7.605, 9.073], [7.53, 5.58, 7.769], [8.826, 3.444, 6.554], [0.48, 1.343, 7.593], [0.002, 1.269, 6.033], [3.533, 9.895, 5.183], [1.952, 5.34, 10.231], [3.462, 3.5, 6.146], [7.404, 2.807, 6.082], [4.726, 8.61, 7.147], [8.807, 0.345, 8.594], [3.287, 2.171, 5.239], [2.599, 6.192, 17.148], [3.953, 1.818, 8.294], [10.394, 8.164, 16.528], [2.821, 0.724, 5.786], [0.858, 4.334, 12.479], [9.991, 2.781, 5.626], [4.444, 2.866, 13.643], [9.069, 2.975, 8.096], [2.911, 5.825, 15.637], [6.768, 6.92, 7.347], [9.789, 1.638, 8.653], [0.836, 6.633, 6.606], [3.518, 2.907, 14.925], [7.237, 9.408, 7.101], [5.448, 0.999, 11.586], [10.067, 1.771, 10.266], [10.039, 5.994, 10.98], [3.229, 7.18, 5.533], [1.272, 0.677, 5.272], [7.694, 6.975, 11.557], [6.951, 8.124, 13.795], [6.041, 8.467, 9.367], [6.528, 2.754, 17.163], [9.23, 6.142, 20.988], [3.585, 8.034, 19.086], [9.92, 6.158, 24.671], [1.863, 6.164, 24.71], [7.431, 4.416, 22.902], [2.164, 2.816, 19.597], [0.715, 0.908, 24.291], [0.144, 10.76, 15.714], [9.957, 4.408, 22.714], [1.864, 9.657, 24.71], [7.808, 7.188, 16.656], [4.664, 6.17, 24.652], [10.119, 0.951, 20.517], [3.295, 9.663, 23.176], [9.962, 4.291, 20.631], [2.515, 6.243, 19.112], [3.545, 6.132, 20.942], [4.666, 2.669, 24.654], [3.427, 1.002, 19.061], [9.957, 7.91, 22.714], [4.706, 7.915, 22.693], [6.201, 0.67, 18.785], [6.053, 2.552, 20.606], [8.548, 6.166, 23.198], [8.955, 8.152, 18.915], [8.547, 2.666, 23.198], [0.715, 7.91, 24.292], [7.433, 7.918, 22.902], [5.956, 0.918, 24.286], [4.664, 9.667, 24.65], [2.28, 9.686, 19.28], [0.716, 4.409, 24.293], [2.177, 0.91, 22.892], [4.705, 4.413, 22.697], [5.217, 10.792, 14.287], [6.257, 8.142, 18.869], [8.693, 2.676, 21.012], [5.957, 4.417, 24.285], [10.095, 6.636, 13.935], [3.797, 4.303, 18.929], [7.104, 6.168, 24.715], [1.249, 4.815, 19.896], [2.179, 4.413, 22.895], [9.92, 9.666, 24.67], [7.382, 2.513, 19.048], [6.058, 6.235, 20.901], [1.866, 2.659, 24.71], [7.809, 0.838, 15.534], [5.957, 7.917, 24.282], [3.556, 2.691, 21.068], [6.086, 9.686, 20.908], [5.01, 7.882, 20.576], [7.482, 9.652, 19.461], [0.998, 1.137, 18.938], [3.296, 2.662, 23.178], [7.107, 2.669, 24.72], [7.429, 0.919, 22.904], [5.131, 4.523, 20.631], [7.104, 9.669, 24.716], [3.295, 6.165, 23.178], [4.854, 0.887, 20.531], [2.176, 7.913, 22.891], [8.547, 9.668, 23.196], [8.782, 9.634, 21.065], [0.742, 2.621, 20.97], [6.425, 4.419, 19.008], [4.704, 0.916, 22.697], [9.924, 2.66, 24.666], [9.955, 0.906, 22.711], [10.06, 7.993, 20.587], [5.195, 4.234, 17.398], [6.652, 5.076, 13.795], [5.42, 6.057, 16.861], [7.143, 2.458, 13.002], [9.303, 3.576, 18.702], [3.884, 2.02, 16.254], [3.51, 9.725, 21.003], [9.995, 2.778, 16.163], [9.796, 1.436, 13.331], [1.5, 5.475, 14.878], [5.926, 0.685, 16.367], [0.072, 4.924, 14.006], [8.051, 6.474, 14.65], [1.623, 1.52, 16.729], [1.952, 9.772, 17.154], [1.063, 7.579, 19.354], [0.773, 9.739, 20.635], [9.362, 1.373, 15.127], [4.843, 8.676, 14.318], [6.174, 7.579, 17.215], [1.366, 7.227, 13.98], [8.422, 1.134, 11.672], [1.184, 2.112, 12.541], [5.447, 8.392, 11.86], [1.31, 3.49, 17.697], [9.364, 7.16, 17.454], [8.692, 0.826, 19.08], [5.548, 1.615, 13.21], [7.889, 9.639, 11.767], [5.547, 8.931, 16.289], [1.517, 8.844, 14.602]]}, "notes_on_the_results": {"known_limit": "Where our DFT code holds a lanthanide's 4f shell in the core, it uses pslibrary's PAW files with an added f projector. That projector was set by agreement with VASP, so a repeat in VASP isn't wholly independent. "}, "run_times": ["melt and quench of 2 cells with the learned potential PET-MAD, 64 runs (174 atoms): 2,247 to 5,195 s each on 4 vCPUs (AMD EPYC, Intel Xeon).", "r²SCAN relaxation in our DFT code, 128 runs (174 atoms): 154 to 872 s each on 16 vCPUs (AMD EPYC, Intel Xeon).", "HSE06 single point in our DFT code, 4 runs (174 atoms): 819 to 1,365 s each on 16 vCPUs (AMD EPYC, Intel Xeon)."]}